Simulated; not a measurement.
{"formula": "EuNi2Ge2", "space_group": "I4/mmm", "property": "altermagnetism and spin splitting", "method": {"name": "r²SCAN", "program": "dft", "known_error": "Its classing of a given order agreed with a second analysis for all 137 antiferromagnets in our tests, so it is as sure as the calculated order and structure."}, "notes": ["These values belong to the calculated collinear order, which may well not be the real one, and another order would have others.", "The remaining notes are on the crystal's structure and ground state.", "r²SCAN puts Eu's filled 4f levels too high, which narrows the gap of a compound of divalent Eu or closes it, and its volume can be 5% too small. It also binds trivalent Eu too weakly, by about 0.6 eV for each Eu atom beyond its usual error, in our test against measurement.", "r²SCAN can choose the wrong magnetic order in a metal."], "caution": "The crystal's structure or ground state is in some doubt; see the notes after the results.", "values": {"is_altermagnet": false, "largest_spin_moment_within_a_sphere_μB": 6.72}, "structure": {"cell": {"a": 4.1, "c": 10.023}, "sites": [["Eu", "2a", 0, 0, 0], ["Ni", "4d", 0, 0.5, 0.25], ["Ge", "4e", 0, 0, 0.3654]], "relaxed_in": "r²SCAN", "starting_structure": "a calculated one from the Materials Project"}, "ground_state": {"method": "r²SCAN", "program": "dft", "energy_above_hull_meV_per_atom": 0, "magnetic_order": "antiferromagnetic"}, "notes_on_the_results": {"notes": ["In the calculated order, spins are opposed in all of the Eu–Eu pairs at 4.10 Å and in 1/3 at 5.79 Å. The real crystal's pattern can be another.", "It isn't an altermagnet, since a translation takes one spin's atoms to the other's, which makes the two spins' bands the same at every k-point. None of the orders that were searched is one.", "The remaining notes are on the crystal's structure and ground state.", "Learned potentials relaxed some other structures of this formula and put them higher, and DFT didn't calculate them, so one may still be lower."]}}